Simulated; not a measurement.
{"formula": "Tl2Pa3Se8", "space_group": "C2/m", "property": "orbital make-up of the electronic states", "method": {"name": "r²SCAN+rVV10, with Löwdin's projections of the states", "program": "our DFT code", "known_error": "In our tests on 61 crystals, our DFT code and VASP agreed within 0.05 eV on a centre and 1 point on a share nine times in ten, but another choice of orbitals often changes a share by 10 to 60% of itself, and typically moves a centre by 0.1 eV, or by 0.3 for an early metal's d and 0.7 for a metal's p."}, "notes": ["Our DFT code projects the states on free atoms' orbitals, made orthogonal by Löwdin's method, and our own script averages over energy, so counts and shares are approximate.", "A shell's centre is the mean energy of the middle 80% of its filled states, over all its element's atoms, and its marks are the means around their 10% and 90% points. Its count includes its share of the bonds, so a formally empty shell has one too.", "Energies are from the valence-band top, and states are counted down to −12 eV, or −17 for Tl 6s, Tl 6p, Pa 6d and Se 4p. A shell may have gaps between its marks, so its centre is a mean and needn't be a level. Weight in a distant band can pull a mark far out, and the centre too.", "In reality the 5f states of Pa are much changed by spin–orbit coupling and by correlation, which are left out, so their figures are only a rough guide.", "The shares of the highest filled and the lowest empty state are means over any states that are degenerate with them. Those within 0.3 eV can differ, since a flatter band nearby can outweigh that state.", "The rest of the states lies in shells that aren't named, such as most elements' outer s, or in no orbital, as between the atoms. Most metals' empty p shells aren't projected on, so their neighbours' counts and shares take in part of that weight.", "The d shell of Pa is wide enough to take in part of the neighbours' states, so its weight in the filled states can be too high.", "These states are calculated without spin–orbit coupling, which would split Se 4p and Tl 6p.", "The remaining notes are on the crystal's structure and ground state.", "Few compounds of Pa have been made, so a missing competing phase is likelier than usual.", "A partly filled 5f shell has several states in r²SCAN, and a calculation can end in one that is up to 0.1 eV per atom above the lowest, with another gap and another ranking of the magnetic orders.", "r²SCAN puts the filled 5f levels of protactinium too high and the empty ones too low, so the real gap may be much wider than r²SCAN's.", "The ground state's two gaps alone don't show whether spin–orbit coupling has inverted the bands.", "r²SCAN+rVV10 can choose the wrong magnetic order, or give one to a crystal that really has none."], "caution": "The crystal's structure or ground state is in some doubt; see the notes after the results.", "structure": {"cell": {"a": 15.334, "b": 8.303, "c": 7.247, "beta": 108.57}, "sites": [["Tl", "4i", 0.2663, 0, 0.8371], ["Pa", "2a", 0, 0, 0], ["Pa", "4h", 0, 0.2574, 0.5], ["Se", "4i", 0.1047, 0, 0.3976], ["Se", "4i", 0.3855, 0, 0.5406], ["Se", "8j", 0.1031, 0.2315, 0.8935]], "relaxed_in": "r²SCAN+rVV10", "starting_structure": "a calculated one from the Alexandria database"}, "values": {"filled_shells": {"Tl 6s": {"electrons_per_atom": 1.9, "centre_eV": -5.1, "lower_mark_eV": -6.2, "upper_mark_eV": -1.6}, "Tl 6p": {"electrons_per_atom": 0.9, "centre_eV": null, "lower_mark_eV": null, "upper_mark_eV": -2.2}, "Pa 6d": {"electrons_per_atom": 2.6, "centre_eV": null, "lower_mark_eV": null, "upper_mark_eV": -2.4}, "Pa 5f": {"electrons_per_atom": 1.6, "centre_eV": -1.94, "lower_mark_eV": -3.2, "upper_mark_eV": -0.1}, "Se 4p": {"electrons_per_atom": 4.3, "centre_eV": -2.95, "lower_mark_eV": -4.4, "upper_mark_eV": -1.8}}, "shares_within_0.3_eV_of_the_valence_band_top_percent": {"Pa 5f": 90, "Pa 6d": 5, "Se 4p": 3, "Tl 6p": 1, "the rest": 1}, "shares_within_0.3_eV_of_the_conduction_band_bottom_percent": {"Pa 5f": 91, "Pa 6d": 4, "Se 4p": 2, "Tl 6p": 1, "the rest": 1}, "shares_of_the_highest_filled_state_percent": {"Pa 5f": 82, "Pa 6d": 12, "Se 4p": 4, "the rest": 1}, "shares_of_the_lowest_empty_state_percent": {"Pa 5f": 90, "Se 4p": 4, "Pa 6d": 4, "Tl 6p": 1, "the rest": 1}, "other_spins_edge_below_the_valence_band_top_eV": 1.14, "other_spins_edge_above_the_conduction_band_bottom_eV": 0.26, "top_and_bottom_have_opposite_spins": false}, "ground_state": {"method": "r²SCAN+rVV10", "program": "our DFT code", "energy_above_hull_meV_per_atom": 72, "magnetic_order": "ferromagnetic", "kind_of_order_is_decided_in_this_method": false}, "notes_on_the_results": {"notes": ["Part of Tl 6p lies far down, among the s bands, which pull its lower mark down to −12.9 eV, and can pull its centre too, which comes out at −4.69 eV, so neither is given as a value.", "Part of Pa 6d lies far down, among the s bands, which pull its lower mark down to −13.1 eV, and can pull its centre too, which comes out at −4.68 eV, so neither is given as a value.", "The remaining notes are on the crystal's structure and ground state.", "The ground state's moments on protactinium are the spins alone, without the orbital moments that spin–orbit coupling brings. The real moments on protactinium, and their order, may be quite different, or they may vanish.", "The magnetic order is undecided, since the lowest states are too close to rank with confidence."]}, "run_times": {"this_property": ["Our DFT code, r²SCAN+rVV10 single point with density of states (13 atoms, 5×5×5 k-mesh, 8×8×8 k-mesh for the density of states, spin-polarised): 3.5 min on 16 vCPUs (Intel Xeon)."]}}